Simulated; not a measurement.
{"formula": "TeO3", "space_group": "R-3c", "property": "dielectric response", "method": {"name": "r²SCAN perturbation theory, at 0 K", "program": "dft", "known_error": "In our tests against measurements, in r²SCAN, electronic permittivities of main-group and closed-shell compounds were typically 4% too high (65 crystals), and static ones under 20 were 4% off (85, mostly measured at room temperature)."}, "notes": ["The indices and the reflectance, at normal incidence, hold well below the gap and above the vibrations, and the polarisability is by Clausius and Mossotti's relation. A single permittivity is a mean over directions, and the single index and the reflectance follow from the mean electronic permittivity. The principal indices are listed lowest first, and the birefringence is their spread.", "Tensors have x along a and y in the plane of a and b, and a Born tensor is that of the atom at its site's listed position, with a row for each direction of the field.", "The listed frequencies are harmonic, at Γ and transverse, with each degenerate set given once. Stability away from Γ wasn't calculated.", "The values leave out spin–orbit coupling.", "The remaining notes are on the crystal's structure and ground state.", "The gap in r²SCAN is typically 20 to 30% too narrow, by our tests."], "values": {"static_permittivity": 12.7, "electronic_permittivity": 4.54, "ionic_permittivity": 8.12, "refractive_index": 2.13, "principal_refractive_indices": [2.094, 2.094, 2.205], "birefringence": 0.112, "reflectance_below_the_gap": 0.131, "electronic_polarisability_Å3_per_formula_unit": 5.97, "static_permittivity_tensor": [[11.6, 0, 0], [0, 11.6, 0], [0, 0, 14.7]], "electronic_permittivity_tensor": [[4.38, 0, 0], [0, 4.38, 0], [0, 0, 4.86]], "born_charges_e": [{"site": "Te", "mean": 5.91, "tensor": [[5.73, -1.69, 0], [1.69, 5.73, 0], [0, 0, 6.27]]}, {"site": "O", "mean": -1.97, "tensor": [[-1.31, 0, 0], [0, -2.51, -1.04], [0, -1.1, -2.09]]}], "infrared_active_frequencies_cm-1": [227, 252, 268, 431, 723, 762], "permittivity_that_each_adds": [1.91, 2.68, 1.1, 1.11, 0.59, 0.73], "other_optical_frequencies_cm-1": [254, 318, 334, 408, 437, 477, 642, 847], "highest_polar_longitudinal_frequency_cm-1": 873}, "structure": {"cell": {"a": 4.945, "c": 13.079}, "sites": [["Te", "6b", 0, 0, 0], ["O", "18e", 0.3644, 0, 0.25]], "relaxed_in": "r²SCAN", "starting_structure": "a measured one from the Crystallography Open Database"}, "ground_state": {"method": "r²SCAN", "program": "dft", "energy_above_hull_meV_per_atom": 0, "magnetic_order": "none"}, "notes_on_the_results": {"notes": ["Of the 8.12 that the ions add to the mean permittivity, 2.68 comes from the vibration at 252 cm⁻¹ (kinetic energy 79% O and 21% Te), 1.91 from that at 227 cm⁻¹ (88% O and 12% Te) and 1.11 from that at 431 cm⁻¹ (60% O and 40% Te). The polar vibrations' mean frequency, weighted by what each adds and taken over inverse squares, is 281 cm⁻¹.", "The lowest optical vibration's kinetic energy is 88% O and 12% Te, and the highest one's 100% O.", "The structure's symmetry forbids piezoelectricity."]}, "run_times": {"this_property": ["r²SCAN DFPT Γ-point phonons, permittivity and Born charges with their ground state (8 atoms, 196 k-points, 256-point k-mesh for the field's response in a reduced basis): 3.5 min on 16 vCPUs (Intel Xeon)."]}}